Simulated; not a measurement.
{"formula": "BeSe", "space_group": "P6_3mc", "property": "point defect", "of": {"defect": "O on Se's site"}, "method": {"name": "HSE06 supercell at one k-point, with the atoms held where r²SCAN left them after a search in PBEsol, and corrected for its size", "program": "VASP 6.6.1, with our DFT code for the band gap and the permittivities, and pydefect 0.10.1 for the correction"}, "notes": ["Charges from +2 to −2 were calculated, in a supercell of 56 atoms whose images lie 9.6 Å apart. There, at one mean-value k-point, away from Γ, VASP relaxed 19 defect structures with PBEsol, and then, with r²SCAN, the best at each charge that the defect held. A relaxation stops, often at its first step in the second functional, once it is predicted to gain under 4 meV more in the first or 8 meV in the second, and that gain is counted. One that runs out of steps may have up to 50 meV left. The size correction (after Kumagai and Oba) uses a static permittivity of 7.3 to 7.7 by axis.", "An electron that might trap itself beside it wasn't sought. Only the nearest neighbours are listed, so longer bonds may be left out.", "The remaining notes are on the crystal's structure and ground state.", "The gap in r²SCAN is typically 20 to 30% too narrow, by our tests."], "caution": "Some of these results are doubtful; see the notes after them.", "structure": {"cell": {"a": 3.64, "c": 6.004}, "sites": [["Be", "2b", "1/3", "2/3", 0], ["Se", "2b", "1/3", "2/3", 0.3738]], "relaxed_in": "r²SCAN", "starting_structure": "a calculated one from the Alexandria database"}, "values": {"host_band_gap_eV": 4.12, "stable_charges": [0, -2], "transition_levels": [{"charges": "0/-2", "above_valence_band_eV": 3.21, "below_conduction_band_eV": 0.92}]}, "ground_state": {"method": "r²SCAN", "program": "our DFT code", "energy_above_hull_meV_per_atom": 7, "magnetic_order": "none"}, "notes_on_the_results": {"notes": ["VASP then ran HSE06 on three of the defect's structures and on the perfect cell, with the atoms held. Those are the states that were stable in r²SCAN or might become so, and the hybrid hasn't tested any other charge. The valence-band top is the perfect cell's highest level, moved by r²SCAN's step from its k-point to the true top, and the gap of 4.1 eV is HSE06's by our DFT code.", "As the Fermi level rises through the gap, the defect's charge goes from 0 to −2. (0/−2) lies 3.21 eV above the valence-band top and 0.92 eV below the conduction-band bottom. It takes more than one electron at once (negative U), and there the charge −1 lies 0.38 eV higher. No positive state was found to be stable in the gap.", "Counting from the valence-band top, the study from r²SCAN's energies, in the same gap, has (0/−2) at 3.24 eV.", "At a charge of 0, it has 3 Be at 1.62 Å, where Se had 4 Be at 2.24 Å (of which 1 Be is now 3.34 Å away), and lies 0.5 Å off the site. At a charge of −2, it has 3 Be at 1.47 to 1.58 Å, where Se had 4 Be at 2.24 Å (of which 1 Be is now 3.16 Å away), and lies 0.9 Å off the site, and one Be atom has moved 2.0 Å towards the defect's site.", "HSE06 often makes so wide a gap too narrow, by a few tenths of an eV or, in the widest, by over 2 eV, so levels may lie further from one edge or both than is given, and one just inside the true gap may be missed.", "The remaining notes are on the crystal's structure and ground state.", "The crystal lies 7 meV per atom above another structure of this formula, one from the Materials Project in space group F-43m."], "on_the_method": {"known_error": "This sort of defect wasn't checked systematically, but donors' levels deeper than 0.1 eV were 0.3 eV from measured ones on average, and anion vacancies' 0.5 eV."}}, "run_times": {"this_property": ["Our DFT code, r²SCAN single point (4 atoms, 196 k-points): 4 s on 4 vCPUs (Intel Xeon).", "Our DFT code, HSE06 single point with band energies (4 atoms, 75 k-points, bands at 4 k-points): 7 s on 16 vCPUs (AMD EPYC).", "Our DFT code, r²SCAN single point with band energies (4 atoms, 320 k-points, bands at 4 k-points): 4 s on 4 vCPUs (Intel Xeon).", "Our DFT code, r²SCAN DFPT Γ-point phonons, permittivity and Born charges with their ground state (4 atoms, 196 k-points, further k-points of its own for the field's response): 19 s on 4 vCPUs (AMD EPYC).", "pydefect, finite-size charge corrections, 19 runs: 1 to 3 s each on 4 vCPUs, summing to 41 s.", "Its runs, timed or not, include those on the perfect crystal, and the semilocal search for the defect's structures."]}}